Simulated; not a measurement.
{"formula": "K2Zn2Be3F12", "space_group": "P2_13", "property": "orbital make-up of the electronic states", "method": {"name": "r²SCAN, with Löwdin's projections of the states", "program": "our DFT code", "known_error": "In our tests on 61 crystals, our DFT code and VASP agreed within 0.05 eV on a centre and 1 point on a share nine times in ten, but another choice of orbitals often changes a share by 10 to 60% of itself, and typically moves a centre by 0.1 eV, or by 0.3 for an early metal's d and 0.7 for a metal's p."}, "notes": ["Our DFT code projects the states on free atoms' orbitals, made orthogonal by Löwdin's method, and our own script averages over energy, so counts and shares are approximate.", "A shell's centre is the mean energy of the middle 80% of its filled states, over all its element's atoms, and its marks are the means around their 10% and 90% points. Its count includes its share of the bonds, so a formally empty shell has one too.", "What a shell has below the lowest energy that is counted, as in the 2s bands of N, O and F, is left out, so its count can be short.", "In our tests against measurement (in arXiv:1505.05245 and arXiv:2007.11150), r²SCAN put the d states of Zn and Cd 1.6 to 3.2 eV too high.", "Energies are from the valence-band top, and states are counted down to −12 eV, or −17 for K 3p and Zn 3d. A shell may have gaps between its marks, so its centre is a mean and needn't be a level. Weight in a distant band can pull a mark far out, and the centre too.", "The shares of the highest filled and the lowest empty state are means over any states that are degenerate with them. Those within 0.3 eV can differ, since a flatter band nearby can outweigh that state.", "The remaining notes are on the crystal's structure and ground state.", "The gap of a halide in r²SCAN is typically 25 to 35% too narrow, by our tests."], "caution": "Some of these results are doubtful; see the notes after them.", "structure": {"cell": {"a": 9.919}, "sites": [["K", "4a", 0.0629, 0.0629, 0.0629], ["K", "4a", 0.2969, 0.2969, 0.2969], ["Zn", "4a", 0.5838, 0.5838, 0.5838], ["Zn", "4a", 0.8483, 0.8483, 0.8483], ["Be", "12b", 0.0378, 0.7288, 0.1274], ["F", "12b", 0.0068, 0.5805, 0.1557], ["F", "12b", 0.0122, 0.8068, 0.26], ["F", "12b", 0.0237, 0.9414, 0.796], ["F", "12b", 0.0758, 0.184, 0.7447]], "relaxed_in": "r²SCAN", "starting_structure": "a measured one from the Crystallography Open Database"}, "values": {"filled_shells": {"K 3p": {"electrons_per_atom": 6.0, "centre_eV": -10.41, "lower_mark_eV": -10.5, "upper_mark_eV": -10.4}, "Zn 3d": {"electrons_per_atom": 10.0, "centre_eV": -2.33, "lower_mark_eV": -4.3, "upper_mark_eV": -0.4}, "F 2p": {"electrons_per_atom": 5.7, "centre_eV": -2.41, "lower_mark_eV": -4.6, "upper_mark_eV": -0.9}}, "shares_within_0.3_eV_of_the_valence_band_top_percent": {"F 2p": 55, "Zn 3d": 43, "the rest": 2}, "shares_within_0.3_eV_of_the_conduction_band_bottom_percent": {"F 2p": 3, "the rest": 97}, "shares_of_the_highest_filled_state_percent": {"F 2p": 56, "Zn 3d": 43, "the rest": 1}, "shares_of_the_lowest_empty_state_percent": {"F 2p": 2, "the rest": 98}}, "ground_state": {"method": "r²SCAN", "program": "our DFT code", "energy_above_hull_meV_per_atom": 10, "magnetic_order": "none"}, "notes_on_the_results": {"notes": ["The highest energy at which K 3p holds most of the states is −10.34 eV, and the next band begins 4.70 eV above that.", "The rest of the states lies in shells that aren't named, such as most elements' outer s, or in no orbital, as between the atoms. At the conduction-band bottom it is so large that the named shells are a poor description. Most metals' empty p shells aren't projected on, so their neighbours' counts and shares take in part of that weight."]}, "run_times": {"this_property": ["Our DFT code, r²SCAN single point with density of states (76 atoms, 3×3×3 k-mesh, 6×6×6 k-mesh for the density of states): 3.6 min on 16 vCPUs (AMD EPYC)."]}}